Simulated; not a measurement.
{"formula": "Ti2Co3Sn2", "space_group": "R3m", "property": "magnetic moments under pressure", "method": {"name": "r²SCAN, from cells of slightly less and more volume with the shape and atoms relaxed, at 0 K", "program": "dft", "known_error": "In our tests of r²SCAN on three strongly magnetic metals, the net moment's fall with pressure was within 12% of the measured one in two of them, but three times too small in YFe₂, and in 29 crystals whose d ln m/d ln V was 1 or more, another meta-GGA found no magnetic order in half, and typically differed by a factor of two in the rest."}, "notes": ["The values leave out spin–orbit coupling.", "The remaining notes are on the crystal's structure and ground state.", "r²SCAN puts the magnetic metals Cr, Fe and Co too low in energy beside many of their compounds, so one that has been made can seem unstable, most of all where that element is among its competing phases.", "r²SCAN can give a metal moments that are too large, or that the real one lacks, and can choose the wrong order."], "caution": "The crystal's structure or ground state is in some doubt; see the notes after the results.", "values": {"log_moment_slope_with_log_volume": 3.88, "hydrostatic_bulk_modulus_GPa": 149}, "structure": {"cell": {"a": 4.23, "c": 20.54}, "sites": [["Ti", "3a", 0, 0, 0], ["Ti", "3a", 0, 0, 0.4931], ["Co", "3a", 0, 0, 0.1241], ["Co", "3a", 0, 0, 0.6189], ["Co", "3a", 0, 0, 0.8717], ["Sn", "3a", 0, 0, 0.2517], ["Sn", "3a", 0, 0, 0.7435]], "relaxed_in": "r²SCAN", "starting_structure": "a calculated one from the Materials Project"}, "ground_state": {"method": "r²SCAN", "program": "dft", "energy_above_hull_meV_per_atom": 23, "magnetic_order": "antiferromagnetic", "kind_of_order_is_decided_in_this_method": false}, "notes_on_the_results": {"notes": ["With 2% less and more volume (steps of 0.02 in ln V), and the shape and atoms relaxed, in the same magnetic order, the pressure changes by +3.14 and −2.83 GPa, which is a bulk modulus of 149 GPa. Each 1% of volume changes a by 0.32% and c by 0.35%.", "The integral of the spin density's size, which is 0.45 μB per atom, changes by −7.46% when squeezed and by +8.07% when stretched, so d ln m/d ln V is 3.88.", "The remaining notes are on the crystal's structure and ground state.", "The magnetic order is undecided, since the lowest states are too close to rank with confidence.", "In its magnetic order, a distortion strains the crystal by up to 0.5% and shifts atoms by up to 0.02 Å, which is averaged out in the structure that is given."]}, "run_times": {"this_property": ["r²SCAN relaxation in a fixed cell, 9 runs (14 atoms, 420 k-points, spin-polarised): from 56 s (3 steps) to 91 s (4 steps) on 16 vCPUs (AMD EPYC), summing to 11 min."]}}